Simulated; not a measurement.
{"series": "Ions by the loss of OMe from M(NHMe)(OMe)3, in the gas", "what_changes": "the central atom, M", "about": "These values are gathered from the members' own records, and the series may have further members that aren't given here. A pair of members is compared in the methods that have both. The methods disagree on it if two put it in opposite orders, each by more than any stated margin, and it's otherwise too close to tell if one is within that margin. Signs are counted likewise. A percentage is null where the mean size is within the margin. Agreement between methods doesn't show that they're right.", "quantities": [{"quantity": "the threshold at 0 K of dissociative attachment, with the electron on what is lost, in eV", "methods_and_checks": ["A threshold is the least energy that an electron has to bring for the parts at rest, with no barrier or resonance calculated, and a negative one means that the step gives out energy. Single points in PySCF, in a triple-zeta basis with diffuse functions (quadruple zeta for CCSD(T)), on ωB97X-D3(BJ) structures, with a shared spin–orbit shift and, unless the value is vertical, zero-point energy. A member may never have been made. Each ion has the lowest form that any start reached. Other isomers weren't searched for, and may lie lower. Thresholds of attachment aren't checked against measurements."], "members": [{"member": "e⁻ + Ti(NHMe)(OMe)3 → Ti(NHMe)(OMe)2 + OCH3⁻", "ωB97M-V": 2.43, "PBE0-D3(BJ)": 2.52, "r²SCAN-D4": 2.71, "B2GP-PLYP-D3(BJ)": 2.72}, {"member": "e⁻ + Zr(NHMe)(OMe)3 → Zr(NHMe)(OMe)2 + OCH3⁻", "ωB97M-V": 3.35, "PBE0-D3(BJ)": 3.25, "r²SCAN-D4": 3.2, "B2GP-PLYP-D3(BJ)": 3.41}, {"member": "e⁻ + Hf(NHMe)(OMe)3 → Hf(NHMe)(OMe)2 + OCH3⁻", "ωB97M-V": 3.64, "PBE0-D3(BJ)": 3.51, "r²SCAN-D4": 3.47, "B2GP-PLYP-D3(BJ)": 3.68}], "agreement": {"margin": 0.05, "all methods": {"on_each_member's_sign": {"agree": 3, "disagree": 0}, "on_each_pair's_order": {"agree": 3, "disagree": 0}}, "PBE0-D3(BJ) against ωB97M-V": {"on_each_member's_sign": {"agree": 3, "disagree": 0}, "on_each_pair's_order": {"agree": 3, "disagree": 0}, "mean_difference": -0.0467, "mean_absolute_difference_as_percent_of_the_mean_size": 3.4, "mean_absolute_difference_in_changes_between_members_as_percent_of_their_mean_size": 18.2}, "r²SCAN-D4 against ωB97M-V": {"on_each_member's_sign": {"agree": 3, "disagree": 0}, "on_each_pair's_order": {"agree": 3, "disagree": 0}, "mean_difference": -0.0133, "mean_absolute_difference_as_percent_of_the_mean_size": 6.4, "mean_absolute_difference_in_changes_between_members_as_percent_of_their_mean_size": 37.2}, "B2GP-PLYP-D3(BJ) against ωB97M-V": {"on_each_member's_sign": {"agree": 3, "disagree": 0}, "on_each_pair's_order": {"agree": 3, "disagree": 0}, "mean_difference": 0.13, "mean_absolute_difference_as_percent_of_the_mean_size": 4.1, "mean_absolute_difference_in_changes_between_members_as_percent_of_their_mean_size": 20.7}}}, {"quantity": "the threshold at 0 K of dissociative ionisation, in eV", "methods_and_checks": ["A threshold is the least energy that an electron has to bring for the parts at rest, with no barrier or resonance calculated, and a negative one means that the step gives out energy. Single points in PySCF, in a triple-zeta basis with diffuse functions (quadruple zeta for CCSD(T)), on ωB97X-D3(BJ) structures, with a shared spin–orbit shift and, unless the value is vertical, zero-point energy. A member may never have been made. Each ion has the lowest form that any start reached. Other isomers weren't searched for, and may lie lower. The check that follows covers only the members that are marked as within it. On 16 measured thresholds of dissociative ionisation (of halomethanes, three hydrides and three carbonyls), ωB97M-V is off by a mean of 0.25 eV (2.1%), which passes the limit of 3% that was set beforehand, as do its trends."], "members": [{"member": "e⁻ + Ti(NHMe)(OMe)3 → Ti(NHMe)(OMe)2⁺ + OCH3 + 2 e⁻", "ωB97M-V": 10.33, "PBE0-D3(BJ)": 10.2, "r²SCAN-D4": 10.21, "B2GP-PLYP-D3(BJ)": 10.31}, {"member": "e⁻ + Hf(NHMe)(OMe)3 → Hf(NHMe)(OMe)2⁺ + OCH3 + 2 e⁻", "ωB97M-V": 10.84, "PBE0-D3(BJ)": 10.65, "r²SCAN-D4": 10.65, "B2GP-PLYP-D3(BJ)": 10.88}], "agreement": {"margin": 0.05, "all methods": {"on_each_member's_sign": {"agree": 2, "disagree": 0}, "on_each_pair's_order": {"agree": 1, "disagree": 0}}, "PBE0-D3(BJ) against ωB97M-V": {"on_each_member's_sign": {"agree": 2, "disagree": 0}, "on_each_pair's_order": {"agree": 1, "disagree": 0}, "mean_difference": -0.16, "mean_absolute_difference_as_percent_of_the_mean_size": 1.5, "mean_absolute_difference_in_changes_between_members_as_percent_of_their_mean_size": 11.8}, "r²SCAN-D4 against ωB97M-V": {"on_each_member's_sign": {"agree": 2, "disagree": 0}, "on_each_pair's_order": {"agree": 1, "disagree": 0}, "mean_difference": -0.155, "mean_absolute_difference_as_percent_of_the_mean_size": 1.5, "mean_absolute_difference_in_changes_between_members_as_percent_of_their_mean_size": 13.7}, "B2GP-PLYP-D3(BJ) against ωB97M-V": {"on_each_member's_sign": {"agree": 2, "disagree": 0}, "on_each_pair's_order": {"agree": 1, "disagree": 0}, "mean_difference": 0.01, "mean_absolute_difference_as_percent_of_the_mean_size": 0.3, "mean_absolute_difference_in_changes_between_members_as_percent_of_their_mean_size": 11.8}}}]}